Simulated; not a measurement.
{"formula": "Fe2Rh3Ir5", "space_group": "C2/m", "property": "altermagnetism and spin splitting", "method": {"name": "r²SCAN", "program": "dft", "known_error": "Its classing of a given order agreed with a second analysis for all 137 antiferromagnets in our tests, so it is as sure as the calculated order and structure."}, "notes": ["The values leave out spin–orbit coupling.", "The remaining notes are on the crystal's structure and ground state.", "r²SCAN puts the magnetic metals Cr, Fe and Co too low in energy beside many of their compounds, so one that has been made can seem unstable, most of all where that element is among its competing phases.", "r²SCAN can give a metal moments that are too large, or that the real one lacks, and can choose the wrong order."], "structure": {"cell": {"a": 8.447, "b": 3.816, "c": 8.525, "beta": 90.95}, "sites": [["Fe", "4i", 0.1931, 0, 0.6008], ["Rh", "2a", 0, 0, 0], ["Rh", "4i", 0.1053, 0, 0.304], ["Ir", "2d", 0, 0.5, 0.5], ["Ir", "4i", 0.2955, 0, 0.8951], ["Ir", "4i", 0.4046, 0, 0.1998]], "relaxed_in": "r²SCAN", "starting_structure": "a calculated one from the Alexandria database"}, "values": {"is_altermagnet": false, "largest_spin_moment_within_a_sphere_μB": 3.24}, "ground_state": {"method": "r²SCAN", "program": "dft", "energy_above_hull_meV_per_atom": 30, "magnetic_order": "antiferromagnetic"}, "notes_on_the_results": {"notes": ["In the calculated order, spins are opposed in half of the Fe–Fe pairs at 2.75 Å and in none at 3.66 Å. The real crystal's pattern can be another.", "It isn't an altermagnet, since a translation takes one spin's atoms to the other's, which makes the two spins' bands the same at every k-point. None of the orders that were searched is one."]}}